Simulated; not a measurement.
{"formula": "MgNi4B4", "space_group": "P4_2/n", "property": "optical response and colour of a metal", "method": {"name": "r²SCAN", "program": "dft", "known_error": "In our tests on 21 metals, its reflectance near 633 nm missed the measured one by 4 percentage points in the median, but by 19 to 28 in copper, TiN and AuAl₂, and in an earlier test by 38 in VN."}, "notes": ["The spectrum is that of independent particles, without local fields or spin–orbit coupling. The free electrons' damping isn't calculated, but taken as 0.1 eV. The transitions between bands are smeared by 0.1 eV, and their lifetimes, which would smooth peaks and dips, are left out.", "A reflectance is a flat surface's at normal incidence, and the colour is that of its mirror reflection in daylight. They and ε are means over polarisations. The film is free-standing and has that mean ε, and the sunlight is AM1.5G. The sphere is far smaller than the wavelength, and a value for a range is a mean over photon energy.", "The lowest plasmon is taken as the first energy at which ε₁ rises through zero with an ε₂ under 2, or under 5 if that zero is sharp. The strongest peak of energy loss can lie far higher. Over 8 eV ε₁ often grazes zero, so the plasmon can be many eV wide, and another zero could have counted. Its energy hasn't been tested against measurement."], "values": {"unscreened_plasma_energy_of_free_electrons_eV": 3.72, "least_unscreened_plasma_energy_over_polarisations_eV": 3.28, "polarisation_of_plasmon_and_onset": "along c", "lowest_plasmon_eV": 11.23, "interband_onset_eV": null, "reflectance_percent": {"450 nm": 49, "550 nm": 55, "633 nm": 53, "650 nm": 52}, "permittivity_at_633_nm": {"ε1": -0.98, "ε2": 18}, "interband_ε2": {"0.5 eV": 71, "0.75 eV": 49, "1 eV": 37, "1.25 eV": 25, "1.5 eV": 17, "2 eV": 18, "3 eV": 9.6, "5 eV": 7.7}, "plasmonic_quality_−ε1/ε2_at_633_nm": 0.05, "colour_CIELAB": {"L*": 78, "a*": -2, "b*": 4, "C*": 5}, "sunlight_absorbed_by_an_opaque_piece_percent": 40, "daylight_through_a_10_nm_film_percent": 27, "width_of_hyperbolic_range_eV": 0.0, "absorption_of_a_small_sphere_in_water_um2_per_um3": {"400 to 700 nm": 20, "700 to 1350 nm": 6.3}, "mean_interband_ε2_from_800_to_2500_nm": 37}, "structure": {"origin_choice": 2, "cell": {"a": 6.719, "c": 3.927}, "sites": [["Mg", "2a", 0.25, 0.25, 0.25], ["Ni", "8g", 0.1171, 0.6208, 0.1276], ["B", "8g", 0.066, 0.9256, 0.1351]], "relaxed_in": "r²SCAN", "starting_structure": "a guess, made by putting other elements into a known structure and scaling its cell"}, "ground_state": {"method": "r²SCAN", "program": "dft", "energy_above_hull_meV_per_atom": 102, "magnetic_order": "none"}, "notes_on_the_results": {"notes": ["The free electrons' plasma energy is 3.72 eV (3.3 across c and 4.5 along c). The plasmon is given for light polarised along c, where the crystal conducts best. That polarisation's ε₁ first rises through zero at 3.75 eV, but with an ε₂ of 7.3 that is too damped to count as a plasmon. The lowest zero that is sharp, or has little loss, is the plasmon at 11.23 eV.", "Up to 8 eV, the mean ε₂ of the transitions between bands has a local peak of 6.9 at 7.1 eV. For light polarised along c, the ε₂ of the transitions between bands is already over 1 at 0.3 eV, the lowest energy that is looked at, so no onset is given. A clear window, in which it stays under 1 just above the plasmon, is looked for only where the plasmon lies under 5 eV.", "At 633 nm, depending on the polarisation, it reflects 54% across c and 51% along c, a contrast of 4 points by the unrounded values.", "The absorption of a small sphere of it in water has no strong, clear peak between 0.5 and 5 eV, but rises to 66 μm² per μm³ by 5 eV. The sphere's plasmon needs ε₁ near −3.5 and a small ε₂.", "From 6.04 eV to 7.05 eV, ε₁ is negative for one polarisation and positive for another, and that is the widest of several such stretches. But to count as hyperbolic it has to be larger in size than ε₂ in both, and no such range is 0.05 eV wide. Within that stretch it comes nearest at 6.44 eV, where ε is −0.71 + 5.4i across c and 1.6 + 6.2i along c."]}, "run_times": {"this_property": ["r²SCAN single point with independent-particle optics (18 atoms, 350 k-points, 175-point k-mesh for the optics, 198 bands, k·p interpolation between the k-points): 22 s on 16 vCPUs (AMD EPYC)."]}}